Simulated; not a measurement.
{"formula": "K3YF6", "space_group": "P2_1/c", "property": "the optical frequencies, with the atoms that move in each", "method": {"name": "lattice dynamics at Γ, starting from the crystal as relaxed in vdW-DF3-opt2", "program": "VASP 6.6.1", "run_in": "vdW-DF3-opt2", "as_run": ["VASP calculated the vibrations at Γ from displacements in vdW-DF3-opt2, for the relaxed crystal."], "in_general": "The harmonic frequencies at the zone centre of the primitive cell are calculated in the ground state's own method and magnetic order, for a metal or an insulator. They leave out the longitudinal shift, anharmonicity and the rest of the zone, so they can't show that a crystal is stable. Against 15 or more crystals' measurements, r²SCAN's and HSE06's highest frequency was typically 2 or 3% off, more if soft. Our DFT code gives the force constants, or VASP the forces on displaced atoms, from which our own scripts take them. The scripts impose the crystal's symmetry and the acoustic sum rule, and find the modes."}, "notes": ["VASP calculated the vibrations at Γ from displacements in vdW-DF3-opt2, for the relaxed crystal."], "values": {"lowest_optical_vibration_at_Γ_in_cm⁻¹": 38, "highest_vibration_at_Γ_without_the_longitudinal_shift_in_cm⁻¹": 456}, "structure": {"cell": {"a": 6.273, "b": 6.566, "c": 10.782, "beta": 124.1}, "sites": [["K", "2a", 0, 0, 0], ["K", "4e", 0.2227, 0.0567, 0.7431], ["Y", "2d", 0.5, 0, 0.5], ["F", "4e", 0.1683, 0.1786, 0.4485], ["F", "4e", 0.2519, 0.7311, 0.4229], ["F", "4e", 0.3972, 0.0635, 0.2744]], "relaxed_in": "vdW-DF3-opt2", "starting_structure": "a calculated one from the Materials Project"}, "notes_on_the_results": {"notes": ["Optical vibrations at Γ in cm⁻¹, each with the element that has the largest share of its kinetic energy: 38 (51% F), 50 (55% F), 61 (59% F), 63 (76% F), 74 (35% K), 76 (83% F), 80 (68% K), 84 (42% K), 93 (61% K), 99 (59% F), 103 (62% F), 105 (62% F), 106 (86% K), 109 (65% K), 114 (50% K), 114 (50% K), 121 (59% K), 130 (49% F), 133 (58% K), 134 (69% F), 140 (69% K), 146 (47% K), 148 (63% K), 150 (80% K), 158 (48% F), 159 (61% F), 160 (52% F), 164 (47% K), 164 (41% K), 177 (43% K), 179 (63% K), 184 (46% F), 194 (74% F), 196 (73% F), 199 (89% F), 209 (58% F), 213 (99% F), 219 (88% F), 220 (58% F), 221 (99% F), 227 (91% F), 227 (60% F), 232 (51% F), 242 (99% F), 244 (73% F), 358 (100% F), 367 (100% F), 368 (75% F), 369 (100% F), 372 (74% F), 375 (74% F), 390 (73% F), 392 (99% F), 395 (74% F), 406 (69% F), 452 (100% F), 456 (100% F). In a polar crystal these are the transverse frequencies.", "Each element's frequency in cm⁻¹, if one of its atoms moved in every primitive cell, all in step, with the other atoms held, as a root mean square over sites and directions: K 139, Y 230 and F 254. The root mean square of all the frequencies at Γ, with the three acoustic ones as zero, is 223 cm⁻¹."]}, "run_times": {"this_calculation": ["VASP, vdW-DF3-opt2 forces in one displaced cell for Γ phonons, 36 runs (20 atoms, 24 k-points): 3.4 to 13 min each on 16 vCPUs, summing to 3.5 h."]}}